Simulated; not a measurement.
{"formula": "Ba2AgUO6", "space_group": "C2/m", "property": "magnetic ordering temperature, exchange couplings and magnons", "method": {"name": "r²SCAN fit to collinear orders' energies, with a classical Monte Carlo", "program": "The DFT code and UppASD 6.0.2", "known_error": "Our tests had too few crystals with such spins to give its error."}, "notes": ["The couplings are from the energies of collinear orders, with the relaxed crystal held. 18 runs were made, in cells of up to 40 atoms. The k-meshes have 32 to 75 points.", "The Curie–Weiss temperature is much rougher than an ordering temperature, and can have the wrong sign where couplings compete.", "A coupling's neighbours are the number of such pairs that an atom of its first site has, on average.", "With the same couplings, quantum spins S would have mean-field and Curie–Weiss temperatures (S + 1)/S times as large as these classical ones.", "The values leave out spin–orbit coupling.", "The remaining notes are on the crystal's structure and ground state.", "r²SCAN can choose the wrong magnetic order, or give one to a crystal that really has none."], "caution": "Some of these results are doubtful; see the notes after them.", "values": {"neel_temperature_K": 37, "mean_field_temperature_K": 82, "curie_weiss_temperature_K": -84, "model_keeps_the_order": true, "magnon_bandwidth_meV": 44, "fastest_magnon_speed_km_per_s": 39, "mean_spins_with_what_they_induce_μB": {"Ag": 1.0}, "chief_couplings": [{"pair": "Ag–Ag", "distance_Å": 5.9, "neighbours": 2, "spins": "opposed", "J_meV": -6.92}, {"pair": "Ag–Ag", "distance_Å": 6.02, "neighbours": 2, "spins": "parallel", "J_meV": -0.21}, {"pair": "Ag–Ag", "distance_Å": 6.18, "neighbours": 4, "spins": "half opposed", "J_meV": 0.1}, {"pair": "Ag–Ag", "distance_Å": 8.43, "neighbours": 4, "spins": "opposed", "J_meV": -1.94}]}, "structure": {"cell": {"a": 10.867, "b": 5.898, "c": 6.018, "beta": 122.76}, "sites": [["Ag", "2a", 0, 0, 0], ["Ba", "4i", 0.2538, 0, 0.7692], ["U", "2d", 0, 0.5, 0.5], ["O", "4i", 0.2859, 0, 0.3609], ["O", "8j", 0.0425, 0.2536, 0.7879]], "relaxed_in": "r²SCAN", "starting_structure": "a calculated one from the Alexandria database"}, "ground_state": {"method": "r²SCAN", "program": "dft", "energy_above_hull_meV_per_atom": 29, "magnetic_order": "antiferromagnetic"}, "notes_on_the_results": {"notes": ["They are fitted to E = −Σ J e·e over pairs of unit vectors, so a positive J favours parallel spins. There are 6 couplings, out to 9.1 Å, which take in those of longer bonds. Of the couplings, 2 are too small to tell from none, and taken as none. The fit misses the energies by 0.04 meV per spin, where those energies span 22 meV per spin. Divalent silver is like divalent copper, for which KCuF₃ came out over four times too warm, and it has hardly been tested here.", "All of one atom's couplings add up to: Ag +21.2 meV. In such a sum each counts as positive where it favours this order. In the model, parallel spins lie 21 meV per spin above this order, with the structure held.", "In the model this order is stable against every small turn, so no spiral, canting or other order lies lower.", "In one direction its order has next to no stiffness, since its layers or chains are hardly coupled or since couplings cancel, and a lone layer or chain of such spins never quite orders. So the Monte Carlo's figure is only an estimate: the temperature at which the order spreads across the finite sample that was simulated, or across one of its layers. Whether and where the real crystal orders would depend on its anisotropy and on quantum fluctuations, which are left out.", "The magnons are from linear spin-wave theory without anisotropy. The long waves' speed in the slowest direction couldn't be settled.", "The remaining notes are on the crystal's structure and ground state.", "Without a U, the gap in r²SCAN of a compound with moments on an open d shell can be several times too narrow."]}, "run_times": {"this_property": ["r²SCAN single point, 18 runs (spin-polarised): from 13 s (20 atoms, 64 k-points) to 65 s (40 atoms, 36 k-points) on 16 vCPUs, summing to 10 min.", "UppASD, classical Heisenberg Monte Carlo temperature scan with the model's ground state and spin waves (2 spins and 12 couplings per cell, supercells of some thousands of spins): 24 s on 16 vCPUs (Intel Xeon).", "Together these used 2.8 vCPU-hours."]}}